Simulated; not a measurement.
{"formula": "Ta6O13(TeO3)2", "space_group": "P6_3/m", "property": "refractive index and optical absorption", "method": {"name": "r²SCAN+rVV10 by independent particles, moved to HSE06's gap, without excitons, local fields, phonons or spin–orbit coupling", "program": "dft", "known_error": "In our tests on 54 crystals with direct gaps over 1.2 eV, it missed the refractive index measured below the gap by 3% on average, while Abbe numbers were about a quarter too high, and absorption near the edge was often only half the measured."}, "notes": ["Local fields would lower the index and the absorption most for light polarised perpendicular to its layers. In our tests on four layered semiconductors, that index less the one within the layers was 0.2 to 0.6 too high, so a large birefringence may be half the real one, and a small one many times too small or of the wrong sign. If p, d or f levels of Te form a band edge, spin–orbit coupling mixes them, which can brighten a weak or forbidden transition, though not one that parity forbids.", "The onsets share the error of HSE06's gap. In our tests on 35 oxides of early transition metals to which it gave over 4 eV, HSE06's gap was always wider than the measured one, mostly an edge of absorption, by 1.0 eV on average.", "The remaining notes are on the crystal's structure and ground state.", "In a wide-gap oxide of Ti, V, Nb, Ta, Mo or W, the gap in r²SCAN+rVV10 is typically 0 to 15% below the measured edge of absorption, by our tests."], "values": {"refractive_index_at_long_wavelengths": 2.18, "electronic_permittivity": 4.76, "refractive_index_at_589_nm": 2.25, "refractive_index_at_589_nm_by_polarisation": {"across c": 2.25, "along c": 2.24}, "birefringence_at_long_wavelengths": 0.005, "birefringence_at_589_nm": 0.003, "abbe_number": 26, "onset_of_direct_absorption_at_1_per_μm_eV": 4.52, "onset_above_band_gap_eV": 0.15, "onset_of_direct_absorption_at_10_per_μm_eV": 4.93, "direct_absorption_at_589_nm_per_μm": 0, "efficiency_of_an_ideal_solar_cell_0.5_μm_thick_by_direct_absorption_percent": 0.0}, "structure": {"cell": {"a": 6.228, "c": 20.575}, "sites": [["Ta", "12i", 0.0015, 0.3615, 0.1588], ["Te", "4f", "1/3", "2/3", 0.5123], ["O", "4f", "1/3", "2/3", 0.1384], ["O", "4f", "1/3", "2/3", 0.6672], ["O", "6h", 0.036, 0.415, 0.25], ["O", "12i", 0.0007, 0.7536, 0.1567], ["O", "12i", 0.057, 0.6324, 0.561]], "relaxed_in": "r²SCAN+rVV10", "starting_structure": "a guess, made by putting other elements into another crystal's structure, and relaxing or resizing it with learned potentials"}, "ground_state": {"method": "r²SCAN+rVV10", "program": "dft", "energy_above_hull_meV_per_atom": 0, "magnetic_order": "none"}, "notes_on_the_results": {"notes": ["Every transition is moved up by 0.94 eV, which makes the least direct gap 4.47 eV, as in HSE06. The band gap in HSE06 is 4.37 eV, and without phonons nothing is absorbed between the two.", "The transition across r²SCAN+rVV10's least direct gap, at M, is forbidden or nearly so: its Kane energy 2|p|²/m is under 0.01 eV. The first transition at that point whose mean Kane energy is 1 eV or more lies 0.74 eV higher.", "The polarisations' onsets lie close together: their spread, from where one reaches 1 per μm to where all do, is 0.01 eV.", "Up to 11 eV, the mean ε₂, smoothed by 0.1 eV, has peaks of 8.7 at 6.3 eV and 5.0 at 9.3 eV."]}, "run_times": {"this_property": ["HSE06 single point with band energies (54 atoms, 9 k-points, bands at 6 k-points): 50 s on 32 vCPUs (Intel Xeon).", "r²SCAN+rVV10 single point with independent-particle optics (54 atoms, 50 k-points, 436 bands, k·p interpolation between the k-points): 4.0 min on 16 vCPUs (Intel Xeon).", "r²SCAN+rVV10 single point with independent-particle optics (54 atoms, 50 k-points, 1 k-point for the optics, 149 empty bands): 44 s on 16 vCPUs (Intel Xeon).", "Together these used 1.7 vCPU-hours."]}}